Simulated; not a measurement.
{"formula": "NaTl3V2Cl9", "space_group": "C2/m", "property": "magnetic ground state among collinear orders", "method": {"name": "r²SCAN+U+rVV10 (U = 1 eV on V)", "program": "dft", "known_error": "On oxides and halides with a U in our tests, it told rightly whether a magnet has a net moment or is an antiferromagnet in 158 of 184, missed measured ordered moments by 0.3 μB on average, and gave an order to 10 of 11 that really have none. Its competing phases and elements may have used any of our builds. Put on one zero, their energies agreed within 0.13 meV per atom in nine of ten, but about one magnetic run in fifty ended in another state."}, "notes": ["The moments are spins alone, and a site's is that within a sphere whose radius is about 0.4 of its atom's shortest bond.", "The values with spin–orbit coupling rest on a further run, with no atom moved and the spins started along c. All the others leave it out.", "With a U, an order of the d orbitals can distort a crystal far more than it really does."], "caution": "Some of these results are doubtful; see the notes after them.", "structure": {"cell": {"a": 12.22, "b": 6.997, "c": 8.653, "beta": 90.54}, "sites": [["Na", "2a", 0, 0, 0], ["Tl", "2c", 0, 0, 0.5], ["Tl", "4i", 0.3332, 0, 0.1456], ["V", "4i", 0.3325, 0, 0.6618], ["Cl", "2d", 0, 0.5, 0.5], ["Cl", "4f", 0.25, 0.25, 0.5], ["Cl", "4i", 0.1719, 0, 0.8189], ["Cl", "8j", 0.0881, 0.2608, 0.1796]], "relaxed_in": "r²SCAN+U+rVV10 (U = 1 eV on V)", "starting_structure": "a calculated one from the Alexandria database"}, "values": {"magnetic_order": "antiferromagnetic", "kind_of_order_is_decided_in_this_method": true, "net_moment_μB_per_formula_unit": 0.0, "site_moments_μB": {"V": [2.1, -2.1]}, "with_spin_orbit": {"sizes_of_spin_moments_μB": {"V": 2.1}}, "without_it_on_the_same_k_points": {"sizes_of_spin_moments_μB": {"V": 2.1}}, "list_of_orders": [{"order": "spins opposed in none of the V–V pairs at 4.87 Å, all at 4.96 Å and 1/3 at 7.12 Å", "energy_meV_per_magnetic_atom": -7.5}, {"order": "spins opposed in none of the V–V pairs at 4.87 Å, all at 4.96 Å and 2/3 at 7.12 Å", "energy_meV_per_magnetic_atom": -6.3}, {"order": "the ground state's order (spins opposed in none of the V–V pairs at 4.87 Å, half at 4.96 Å and 2/3 at 7.12 Å)", "energy_meV_per_magnetic_atom": -4.7}, {"order": "spins opposed in none of the V–V pairs at 4.87 Å, half at 4.96 Å and 1/3 at 7.12 Å", "energy_meV_per_magnetic_atom": -3.5}, {"order": "parallel spins", "energy_meV_per_magnetic_atom": 0}, {"order": "spins opposed in all of the V–V pairs at 4.87 Å, all at 4.96 Å and none at 7.12 Å", "energy_meV_per_magnetic_atom": 26}]}, "ground_state": {"method": "r²SCAN+U+rVV10", "program": "dft", "energy_above_hull_meV_per_atom": 27}, "notes_on_the_results": {"notes": ["By their coarse meshes of k-points, the list's energies can be several meV off.", "The crystal's relaxation began in space group P-3m1 with 15 atoms in the primitive cell, and didn't keep that symmetry.", "Spins are parallel out to 4.90 Å, and opposed in all of the V–V pairs at 4.98 Å and in none at 7.00 Å. The pairs that Cl bridges at over 140° are V–Cl–V at 4.90 Å (180°), all parallel; and V–Cl–V at 4.98 Å (180°), all opposed.", "This is the lowest state found from 14 collinear starts. The list's distances and energies, per V, are from rougher runs with fewer k-points, on the structure relaxed from parallel spins. With the two compared states relaxed and with the full k-points, this state lies 8.7 meV per V below parallel spins. The order that is lowest in the list ends 0.9 meV per V above this one. The list leaves out further states, from +1.2 up.", "The electrons with a U may settle in several states, and this is the lowest that a search found in this cell. The orbitals with a U have less symmetry than the starting structure, and the atoms were free to follow. A run that starts from free atoms' orbitals, with high parallel spins, ends instead in another metallic state. That lies 9 meV per atom above the lowest state that a search of the orbitals finds, with both on a starting guess that a learned potential had relaxed and DFT hadn't.", "The ground state's Fermi level lies about 0.2 eV below a gap of about 1.7 eV, with 2 holes between them for every 30 atoms.", "The crystal comes out as a metal with its U, which suits insulators: a U favours moments, and an order of charges or orbitals that would open a gap can be missed."]}}